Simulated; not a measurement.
{"property": "how strain changes a hop's barrier", "host": "polar orthorhombic HfO2", "formula": "HfO2", "defect": "an interstitial F", "symbol": "F_i", "method": "Plane-wave PAW DFT, in a supercell of 144 sites with one k-point away from Γ, Gaussian smearing of 0.01 eV and no symmetry, at 0 K and without vibrations, dispersion or spin–orbit coupling. The starts are the lowest form and the highest saddle of the lowest path for long-range travel that a search with elastic bands had found in r²SCAN, without strain and with an older build. r²SCAN relaxed the atoms to 0.005 eV/Å without strain, and to 0.01 at each strain of the series. The saddle, to twice those forces, came from a minimum-mode search that tested its curvature and order once but not its ends, and was mostly followed by relaxations across that mode and our own Newton steps along it. HSE06 and PBEsol each moved the atoms again, without strain. Each method has its own lattice and elastic constants, and its cutoff's middle is 570 eV in r²SCAN, 510 eV in HSE06 and 510 eV in PBEsol. Each relaxed cell was searched for lower electronic states. A strained one starts from the unstrained structure and magnetic order, so another form may come lower under strain. Dipoles come from the stress less the perfect supercell's, averaged over the defect's own symmetry. Charged formation energies have Kumagai and Oba's correction, with r²SCAN's static permittivity and its slope in the strain. Their dipoles take the band edge's own slope, in place of the program's estimated offset. A barrier is a plain difference of energies.", "known_error": "This kind missed its check against measurements. The main methods missed five measured migration volumes, all small, by 93% of their mean size on average. Only one was in a host with a gap, germanium, where r²SCAN has the right sign but over twice the size. No saddle's anisotropy was checked. A migration volume can depend on the supercell's size, mostly in oxides and Ge. In r²SCAN a larger supercell changed 13 of 77 migration volumes by over 10% and 0.5 Å³, with a median of 19% among those. Ten of them were among the 32 in oxides, and two among the five in Ge.", "definitions": "Strain and stress are positive in tension. The conventional cell's a lies along x and its b in the plane of x and y, and tensors are listed as xx, yy, zz, yz, xz and xy. The elastic dipole is minus the formation energy's slope in the strain, with the atoms' chemical potentials fixed. The relaxation volume is that energy's slope in the pressure, where 1 Å³ is 6.24 meV/GPa. It's the crystal's change of volume at a fixed number of sites. An atom's listed neighbours are only its nearest, and may leave out bonds that are over about a tenth longer. A charged defect's values depend on where its electrons go, and have the Fermi level tied to the valence band's top unless they name the conduction band. Where a strain splits either edge, dipoles and slopes take its mean. The barrier is the saddle's energy over the lowest form's, which needn't lie beside it, and leaves out the defect's formation. The migration dipole is the saddle's less the mean over the lowest form's orientations, and a positive migration volume means that pressure raises the barrier. Under biaxial strain the crystal is a film on the named plane with a free face, and under uniaxial stress a bar along the named direction with free sides, both by linear elasticity.", "notes": ["This charge needn't be the stable one at a given Fermi level.", "Without strain, one such path runs only along one line, or any equivalent one, and the search found none as low that spreads further."], "host_crystal": {"space_group": "Pca2_1", "a_b_c_Å": {"r²SCAN": [5.246, 5.03, 5.059], "HSE06": [5.245, 5.034, 5.061], "PBEsol": [5.228, 5.018, 5.042]}, "volume_per_atom_Å3": {"r²SCAN": 11.12, "HSE06": 11.14, "PBEsol": 11.02}, "bulk_modulus_GPa": {"r²SCAN": 223, "HSE06": 222, "PBEsol": 222}, "elastic_constants_in_r²SCAN_GPa": {"C11": 391, "C12": 149, "C13": 112, "C22": 419, "C23": 134, "C33": 411, "C44": 98, "C55": 94, "C66": 138}, "band_gap_eV": {"r²SCAN": 4.94, "HSE06": 6.09, "PBEsol": 4.34}, "gap_under_pressure_meV_per_GPa": {"r²SCAN": 11.1, "HSE06": 8.8, "PBEsol": 11.4}}, "lowest_form": {"charge": -1, "net_spin_μB": 0, "structure_in_r²SCAN": {"point_group_within_0.1_Å": "1", "in_words": "One F lies between the sites, with 2 Hf at 2.13 Å, 4 O at 2.30 to 2.40 Å and 1 Hf at 2.42 Å. One O lies between the sites, with 3 Hf at 2.05 to 2.17 Å, 1 F at 2.30 Å and 2 O at 2.41 Å. A site of O, which in the perfect crystal has 3 neighbours at a mean 2.10 Å, is empty, with 1 Hf at 2.00 Å and 2 Hf at 2.21 to 2.30 Å from its middle. The host's other largest moves are O by 0.45 Å, O by 0.32 Å and O by 0.32 Å.", "nearest_atoms_Å": ["O 0.10 -0.47 1.05", "F -0.02 0.61 -0.98", "Hf 0.80 1.44 0.80", "Hf -1.84 -1.15 0.79", "Hf 0.49 -1.17 -2.04", "Hf 0.40 -1.10 3.10", "O -0.90 2.73 -0.63", "O -1.32 -0.17 -2.75", "O 1.48 0.43 -2.84", "O -1.53 -0.29 2.82", "O 1.33 0.69 2.76", "Hf -2.09 1.52 -1.86"]}, "Bader_charges_and_volumes_in_r²SCAN": "F -0.80 e and 9.6 Å³; O -1.32 e and 10.7 Å³; the perfect host's Hf +2.74 e and 9.8 Å³; the perfect host's O -1.37 e and 11.8 Å³", "elastic_dipole_eV": {"r²SCAN": [4.5, 6.7, 15.3, 3.6, -2.2, 1.6], "HSE06": [4.7, 6.8, 15.1, 3.5, -1.9, 1.5], "PBEsol": [4.1, 6.5, 14.5, 3.6, -2.4, 1.6]}, "relaxation_volume_Å3": {"r²SCAN": 6.4, "HSE06": 6.4, "PBEsol": 6.2}, "relaxation_volume_with_the_Fermi_level_at_the_conduction_band_Å3": {"r²SCAN": 4.6, "HSE06": 5.0, "PBEsol": 4.4}}, "saddle": {"charge": -1, "net_spin_μB": 0, "structure_in_r²SCAN": {"point_group_within_0.1_Å": "1", "in_words": "One F lies between the sites, with 3 Hf at 2.08 to 2.27 Å, 3 O at 2.26 to 2.30 Å and 1 O at 2.47 Å. One O lies between the sites, with 3 Hf at 2.04 to 2.22 Å, 1 F at 2.28 Å and 2 O at 2.42 to 2.44 Å. A site of O, which in the perfect crystal has 3 neighbours at a mean 2.10 Å, is empty, with 2 Hf at 2.08 to 2.10 Å and 1 Hf at 2.31 Å from its middle. The host's other largest moves are O by 0.77 Å, O by 0.38 Å and O by 0.37 Å.", "nearest_atoms_Å": ["O -0.41 0.20 1.03", "F 0.58 -0.16 -1.00", "Hf -1.07 -1.71 0.83", "Hf 1.53 0.91 0.77", "Hf -0.80 1.08 -1.94", "Hf 1.86 -1.71 -1.85", "Hf -0.66 0.89 3.12", "O 0.97 -0.45 -3.21", "O 2.47 -0.79 0.16", "O -1.56 -0.93 2.83", "O 1.26 0.08 2.80", "O 0.47 2.28 -0.61"]}, "Bader_charges_and_volumes_in_r²SCAN": "F -0.80 e and 9.6 Å³; O -1.32 e and 10.9 Å³", "elastic_dipole_eV": {"r²SCAN": [2.8, 5.4, 19.0, -8.8, -0.3, -3.1], "HSE06": [2.7, 5.8, 18.9, -9.0, -0.4, -3.1], "PBEsol": [3.0, 5.3, 17.9, -8.7, -0.2, -3.0]}, "relaxation_volume_Å3": {"r²SCAN": 6.6, "HSE06": 6.6, "PBEsol": 6.6}, "relaxation_volume_with_the_Fermi_level_at_the_conduction_band_Å3": {"r²SCAN": 4.9, "HSE06": 5.2, "PBEsol": 4.7}}, "hop": {"largest_moves_between_its_ends": "F by (-1.7, -1.4, 0.5) Å and O by (-0.1, 0.3, 1.0) Å", "barrier_eV": {"r²SCAN": 0.82, "HSE06": 0.82, "PBEsol": 0.76}, "migration_dipole_eV": {"r²SCAN": [-1.7, -1.3, 3.7, -8.8, -0.3, -3.1], "HSE06": [-2.0, -1.0, 3.8, -9.0, -0.4, -3.1], "PBEsol": [-1.0, -1.2, 3.4, -8.7, -0.2, -3.0]}, "migration_volume_Å3": {"r²SCAN": 0.2, "HSE06": 0.2, "PBEsol": 0.4}, "slopes_of_the_barrier": {"meV_per_%_of_biaxial_strain": {"(0 0 1)": {"r²SCAN": 52, "HSE06": 52, "PBEsol": 45}}, "meV_per_%_of_strain_under_uniaxial_stress": {"[1 0 0]": {"r²SCAN": 19, "HSE06": 23, "PBEsol": 13}}}, "classical_rates_with_an_assumed_prefactor_of_1e13_per_s": {"at_400_°C": {"log10_of_hops_per_s": {"r²SCAN": 6.8, "HSE06": 6.8, "PBEsol": 7.3}, "factor_at_1_GPa_of_pressure": {"r²SCAN": 0.98, "HSE06": 0.98, "PBEsol": 0.96}, "range_of_the_methods_in_decades": 0.4}}}, "agreement_of_the_methods": "Each of the defect's volumes and slopes has 3 methods. Of the 6 that aren't close to zero, they agree on every sign, and their range is a median 11% of the largest size.", "series_in_r²SCAN": {"hydrostatic_pressure": {"volume_change_%": [-1.5, 0.0, 1.5], "pressure_GPa": [3.49, 0.0, -3.19], "lowest_form": {"mean_distance_from_F_to_its_2_nearest_Hf_Å": [2.116, 2.13, 2.147]}, "saddle": {"mean_distance_from_F_to_its_3_nearest_Hf_Å": [2.159, 2.177, 2.194]}, "barrier_eV": [0.828, 0.825, 0.82]}, "biaxial_strain_on_(0 0 1)": {"strain_%": [-2.0, -1.0, 0.0, 1.0, 2.0], "stress_GPa": [-10.48, -5.03, 0.0, 4.53, 8.4], "volume_change_per_unit_strain": 1.4, "lowest_form": {"mean_distance_from_F_to_its_2_nearest_Hf_Å": [2.103, 2.114, 2.13, 2.154, 2.185]}, "saddle": {"mean_distance_from_F_to_its_3_nearest_Hf_Å": [2.145, 2.159, 2.177, 2.196, 2.215]}, "barrier_eV": [0.719, 0.774, 0.825, 0.882, 0.952]}, "uniaxial_stress_along_[1 0 0]": {"strain_%": [-1.0, 0.0, 1.0], "stress_GPa": [-3.38, 0.0, 3.15], "volume_change_per_unit_strain": 0.52, "lowest_form": {"mean_distance_from_F_to_its_2_nearest_Hf_Å": [2.129, 2.13, 2.133]}, "saddle": {"mean_distance_from_F_to_its_3_nearest_Hf_Å": [2.174, 2.177, 2.181]}, "barrier_eV": [0.809, 0.825, 0.847]}}, "run_times": ["r²SCAN relaxation and search for lower states of the perfect supercell, in the DFT code (144 atoms): 171 s on 16 vCPUs (AMD EPYC).", "r²SCAN relaxation and search for lower states, in the DFT code (145 atoms): 127 s on 16 vCPUs (AMD EPYC).", "r²SCAN relaxations and searches for lower states under strain of the perfect supercell, in the DFT code, 3 runs (144 atoms): 252 to 462 s each on 16 vCPUs (AMD EPYC).", "r²SCAN relaxations and searches for lower states under strain, in the DFT code (145 atoms): 1,129 s on 16 vCPUs (AMD EPYC).", "r²SCAN saddle search and search for lower states, in the DFT code (145 atoms): 513 s on 16 vCPUs (AMD EPYC).", "r²SCAN saddle searches and searches for lower states under strain, in the DFT code (145 atoms): 1,033 s on 16 vCPUs (AMD EPYC).", "HSE06 relaxation and search for lower states of the perfect supercell, in the DFT code (144 atoms): 43 s on one H200.", "HSE06 relaxation and search for lower states, in the DFT code (145 atoms): 43 s on one H100.", "HSE06 saddle search and search for lower states, in the DFT code (145 atoms): 40 s on one H100.", "PBEsol relaxation and search for lower states of the perfect supercell, in the DFT code (144 atoms): 105 s on 8 vCPUs (AMD EPYC).", "PBEsol relaxation and search for lower states, in the DFT code (145 atoms): 116 s on 8 vCPUs (AMD EPYC).", "PBEsol saddle search and search for lower states, in the DFT code (145 atoms): 113 s on 8 vCPUs (AMD EPYC)."]}